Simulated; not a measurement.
{"material": "amorphous Al₃O₃N", "defect": "H in place of O", "method": "These results are calculated by density functional theory, in the hybrid HSE06 unless a key names another functional. The film is modelled by 6 periodic cells, with no surface, which were chosen from 12 for a low energy and a wide gap. First the learned potential PET-MAD-S 1.6 quenched them from the melt at about 60 K/ps, with springs to keep hot anions from pairing. r²SCAN then aged each by keeping whichever of over 100 local disturbances lowered it, and r²SCAN+rVV10 relaxed it to zero stress. Plain r²SCAN then relaxed its atoms once more. Each site is a random O atom of a cell. The film only relaxes about the defect, and isn't melted or annealed with it, so an impurity that was there during growth may be bonded otherwise. Our plane-wave PAW DFT code relaxed each charge at fixed volume and spin, first in r²SCAN (500 eV) from distorted starts and from the neighbouring charges' structures, and then in HSE06 (450 eV) from the best of those, at the k-point (¼, ¼, ¼), with Γ too for the band edges. Spin–orbit coupling and zero-point motion are left out. Charged cells have Kumagai and Oba's correction, and vertical levels that of Gake et al., both in our own code, with the film's dielectric constants from perturbation theory in r²SCAN, at Γ in one to three of its cells.", "known_error": "In our tests, mostly on vacancies, H and main-group guests in oxides and nitrides, a site's thermodynamic level in HSE06 moved by 0.05 eV in VASP at the same structures (root mean square), by 0.2 in a cell four times as large, and by 0.2 with 60% more starts, which moved a mean of six sites by 0.1. Most hardly moved, and a few by 1 eV or more. Those starts moved HSE06's vertical levels by 0.4 eV, and formation energies in both HSE06 and r²SCAN by 0.2, apart from two sites in Si₃N₄. Where we compared them, HSE06's gaps of such cells lay from about 1.5 eV under measured ones (SiO₂ and AlN) to about 1 over (Nb₂O₅), so whether a level near an edge is in a real film's gap isn't settled.", "check_against_measurements": "We found no measured level of an identified defect in an amorphous nitride. In HSE06, eleven vertical levels in amorphous oxides were 0.9 eV from measured absorption, photoemission and detrapping energies (root mean square), which misses our bar of 0.6, though an absorption also has the attraction that these leave out. The error in a change was 1.2 eV, against 2.1 for predicting none. HSE06's thermodynamic levels in two silicate glasses failed against redox potentials in melts: under 80% of pairs were in order, and changes were worse than predicting none. A melt compensates each charge and these cells don't, and the errors follow the defect's charge, by about 1 eV for each unit.", "definitions": "A level is the Fermi level at which two relaxed charges are equal in energy, whatever barrier lies between them. A vertical level keeps the atoms of its first charge, and has no attraction between electron and hole. Each method's edges are its own highest filled and lowest empty levels of the same cell with nothing added. They can be tail states, and they and the film's own traps can lie on the miscoordinated atoms that a fast quench leaves. U is the level at which a charge gains an electron less that at which it loses one. It is given only at sites where every carrier is on or beside the defect, so its mean needn't be the difference of the mean levels. A carrier counts as spread if under about half of it lies in a sphere of 15 atoms' volume. So small a cell can't hold a shallow, hydrogen-like state. A state with no unpaired electron is spin-restricted. Each method has its own state of each charge, which is the lowest that it found, except that one with a spread carrier has to be 0.7 eV lower to count, and one with a carrier trapped elsewhere 0.5 eV. Charges that weren't tried can be lower, as the film itself can trap further carriers. A bond is any contact within 0.45 Å of the covalent radii's sum that no third atom bridges at over 80°. Formation energies have the Fermi level at the method's own valence edge, and exchange atoms with H₂ molecules and O₂ molecules. They leave out what the glass itself gained, where undoing the defect shows a gain. An atom's spin or share is that in its Voronoi cell.", "charges_tried": ["+1", "0", "−1"], "site": "3 of 6", "place_angstrom": [2.15, 3.59, 2.28], "bonds_of_the_O_that_was_there_in_r2scan": "Al at 1.74, Al at 1.77, Al at 2.14 Å", "the_host_cells_atoms_by_number_of_bonds_in_r2scan": {"Al": {"4": 30, "5": 18}, "N": {"4": 16}, "O": {"2": 2, "3": 42, "4": 4}}, "structure_before_relaxing_made_from_the_r2scan_host": {"lattice_angstrom": [[10.847, -0.147, 0.051], [-0.147, 10.408, 0.004], [0.052, 0.003, 10.588]], "positions_angstrom": {"Al1": [5.86, 2.33, 2.82], "Al2": [1.14, 2.17, 2.41], "Al3": [4.69, 9.88, 2.21], "Al4": [3.04, 9.25, 5.79], "Al5": [9.18, 1.27, 5.56], "Al6": [9.52, 7.9, 7.76], "Al7": [4.68, 2.75, 0.03], "Al8": [5.92, 0.43, 5.23], "Al9": [10.06, 4.05, 5.0], "Al10": [2.42, 0.37, 0.4], "Al11": [1.99, 4.56, 0.81], "Al12": [1.47, 9.47, 2.86], "Al13": [9.42, 0.14, 8.49], "Al14": [7.47, 4.76, 3.58], "Al15": [8.58, 6.96, 5.3], "Al16": [4.9, 5.18, 2.05], "Al17": [6.89, 4.05, 8.96], "Al18": [5.64, 7.98, 4.81], "Al19": [2.44, 7.37, 8.73], "Al20": [6.34, 5.87, 6.72], "Al21": [0.89, 0.47, 5.05], "Al22": [10.2, 4.46, 2.13], "Al23": [5.68, 1.52, 8.08], "Al24": [4.37, 9.82, 9.83], "Al25": [8.96, 5.16, 7.71], "Al26": [10.89, 2.48, 7.29], "Al27": [6.15, 7.39, 1.9], "Al28": [7.28, 9.1, 10.59], "Al29": [8.81, 2.18, 2.23], "Al30": [2.03, 5.33, 3.52], "Al31": [9.88, 5.41, 10.22], "Al32": [7.65, 1.55, 0.05], "Al33": [7.11, 3.13, 5.82], "Al34": [10.86, 2.39, 10.4], "Al35": [1.05, 7.64, 5.66], "Al36": [4.49, 4.1, 4.77], "Al37": [3.51, 6.43, 6.39], "Al38": [8.67, 9.84, 3.88], "Al39": [9.2, 7.65, 2.17], "Al40": [1.35, 4.98, 6.85], "Al41": [6.47, 8.73, 7.71], "Al42": [3.14, 1.87, 6.47], "Al43": [3.14, 7.53, 0.86], "Al44": [1.42, 9.88, 8.01], "Al45": [0.61, 7.22, 1.1], "Al46": [10.03, 10.27, 1.04], "Al47": [3.24, 3.97, 8.44], "Al48": [5.34, 6.79, 9.55], "N49": [9.84, 6.17, 1.33], "N50": [2.04, 6.25, 1.81], "N51": [10.41, 4.31, 6.87], "N52": [2.11, 8.34, 7.2], "N53": [4.8, 6.65, 0.9], "N54": [2.94, 9.36, 1.62], "N55": [2.71, 5.7, 8.02], "N56": [0.28, 4.31, 0.18], "N57": [7.26, 4.31, 7.17], "N58": [1.93, 5.99, 5.39], "N59": [0.84, 1.2, 0.79], "N60": [6.37, 2.37, 9.6], "N61": [6.18, 3.52, 4.22], "N62": [-0.07, 8.85, 1.8], "N63": [8.71, -0.05, 10.26], "N64": [1.57, 9.09, 4.64], "O65": [4.05, 1.11, 0.27], "O66": [1.88, 3.29, 7.37], "O67": [5.08, 3.45, 1.61], "O68": [7.68, 0.53, 4.61], "O69": [6.18, 9.21, 5.92], "O70": [4.01, 10.74, 5.91], "O71": [8.46, 3.96, 2.39], "O72": [9.21, 0.36, 2.44], "O73": [1.53, 0.82, 3.41], "O74": [4.01, 7.81, 5.34], "O75": [1.78, 0.65, 6.67], "O76": [6.71, 6.66, 5.12], "O77": [5.5, 5.04, 9.3], "O78": [10.02, 6.49, 8.78], "O79": [7.69, 8.11, 1.38], "O80": [3.37, 2.87, 5.1], "O81": [7.11, 1.71, 1.76], "O82": [9.13, 1.43, 7.29], "O83": [5.59, 9.62, 0.63], "O84": [3.95, 8.03, 9.59], "O85": [6.5, 5.83, 2.6], "O86": [10.93, 1.62, 8.85], "O87": [5.53, 8.53, 3.12], "O88": [6.33, 1.68, 6.46], "O89": [3.89, 5.17, 3.5], "O90": [9.89, 10.2, 5.06], "O91": [8.23, 9.2, 7.74], "O92": [0.24, 4.96, 3.65], "O93": [4.14, 2.42, 7.94], "O94": [1.62, 7.53, 10.26], "O95": [5.42, 7.16, 7.59], "O96": [10.42, 2.67, 2.74], "O97": [10.18, 7.5, 6.08], "O98": [-0.25, 9.47, 8.3], "O99": [6.72, 7.94, 9.44], "O100": [3.24, 3.76, 10.23], "O101": [8.67, 2.87, 5.01], "O102": [8.14, 6.7, 7.09], "O103": [2.55, 10.19, 9.34], "O104": [8.51, 4.61, 9.43], "O105": [8.79, 5.36, 4.62], "O106": [0.13, 2.18, 5.47], "O107": [5.47, 10.18, 8.47], "O108": [4.74, 5.15, 6.16], "O109": [8.63, 8.07, 3.82], "O110": [5.2, 0.76, 3.4], "O111": [9.16, 2.33, 0.44], "H112": [2.15, 3.59, 2.28]}}, "gap_in_hse06_ev": 4.9, "gap_in_r2scan_ev": 3.96, "levels": [{"charges": "+1/0", "above_valence_edge_in_hse06_ev": 4.21, "below_conduction_edge_in_hse06_ev": 0.69, "above_valence_edge_in_r2scan_ev": 3.44, "notes_on_hse06": ["Here the spin changes on the atoms beside the H, and hardly on the H itself."]}, {"charges": "0/−1", "above_valence_edge_in_hse06_ev": 3.72, "below_conduction_edge_in_hse06_ev": 1.18, "above_valence_edge_in_r2scan_ev": 3.11, "notes_on_hse06": ["Here the spin changes on the atoms beside the H, and hardly on the H itself."]}, {"charges": "+1/−1", "above_valence_edge_in_hse06_ev": 3.96, "below_conduction_edge_in_hse06_ev": 0.93, "above_valence_edge_in_r2scan_ev": 3.27}], "vertical_levels": [{"from_charge": "0", "to_charge": "+1", "above_valence_edge_in_hse06_ev": 1.61, "below_conduction_edge_in_hse06_ev": 3.29}, {"from_charge": "0", "to_charge": "−1", "above_valence_edge_in_hse06_ev": 4.95, "below_conduction_edge_in_hse06_ev": -0.06, "notes_on_hse06": ["Here it lies within the conduction band."]}], "u_by_charge_in_hse06_ev": {"0": -0.49}, "states_in_hse06": [{"charge": "+1", "unpaired_electrons": 0, "lowest_of_the_charges_tried_at_fermi_levels": "below 3.96 eV", "formation_energy_in_hse06_ev": 1.34, "formation_energy_in_r2scan_ev": 2.27, "correction_included_in_hse06_ev": 0.06, "bonds_of_the_added_H": "Al at 1.60 Å", "other_minima": [{"uncorrected_energy_over_this_in_hse06_ev": 0.1, "unpaired_electrons": 0}], "unpaired_electrons_tried_in_either_method": [0], "starts": {"HSE06": 2, "r²SCAN": 10}, "largest_force_ev_per_angstrom": 0.052, "relaxed_positions_of_atoms_that_moved_over_0.15_angstrom": {"Al5": [9.14, 1.27, 5.74], "Al7": [4.56, 2.68, -0.06], "Al9": [10.32, 3.8, 5.22], "Al10": [2.32, 0.24, 0.42], "Al11": [2.04, 5.1, -0.68], "Al12": [1.52, 9.22, 2.93], "Al13": [9.21, -0.04, 8.46], "Al16": [4.69, 5.03, 2.04], "Al19": [2.36, 7.89, 8.98], "Al22": [9.97, 4.67, 2.72], "Al24": [4.6, 9.87, 9.94], "Al26": [11.41, 2.57, 7.32], "Al27": [6.06, 7.24, 1.84], "Al29": [8.89, 2.28, 2.11], "Al30": [2.0, 5.83, 3.9], "Al34": [10.98, 2.4, 10.23], "Al35": [1.02, 7.86, 5.86], "Al37": [3.51, 6.7, 6.66], "Al38": [8.8, 9.92, 3.88], "Al40": [1.35, 5.21, 7.11], "Al42": [3.38, 1.79, 6.37], "Al43": [3.13, 7.59, 1.26], "Al44": [1.18, 10.2, 8.06], "Al45": [0.62, 7.2, 1.35], "Al47": [3.8, 4.21, 8.09], "Al48": [5.14, 6.81, 9.53], "N49": [9.93, 6.04, 1.45], "N50": [1.92, 7.15, 2.61], "N51": [10.5, 4.3, 7.01], "N52": [2.12, 8.55, 7.28], "N53": [4.61, 6.53, 0.88], "N55": [2.71, 5.96, 8.33], "N56": [0.44, 4.34, -0.5], "N58": [1.93, 6.23, 5.71], "N64": [1.57, 9.21, 4.76], "O65": [3.88, 1.01, -0.15], "O66": [2.15, 3.6, 7.33], "O67": [4.93, 3.3, 1.59], "O73": [1.41, 0.78, 3.31], "O75": [1.87, 0.85, 6.67], "O76": [6.64, 6.47, 5.08], "O77": [5.45, 5.1, 8.99], "O79": [7.63, 7.89, 1.31], "O80": [3.38, 2.76, 4.99], "O82": [8.94, 1.32, 7.45], "O83": [5.69, 9.71, 0.73], "O84": [3.98, 8.24, 9.65], "O85": [6.3, 5.69, 2.55], "O86": [11.29, 1.48, 8.7], "O87": [5.49, 8.39, 3.09], "O89": [3.68, 5.12, 3.52], "O91": [8.09, 9.03, 7.79], "O92": [0.44, 4.89, 3.93], "O93": [4.32, 2.45, 7.76], "O94": [1.85, 6.97, 10.57], "O96": [10.49, 2.9, 2.62], "O98": [-0.4, 9.45, 8.14], "O99": [6.55, 7.91, 9.48], "O100": [3.41, 3.85, 9.92], "O103": [1.91, 9.67, 9.59], "O105": [8.89, 5.45, 4.3], "O108": [4.54, 5.05, 6.4], "O111": [9.23, 2.36, 0.3], "H112": [2.35, 3.19, 2.04]}}, {"charge": "0", "unpaired_electrons": 1, "carriers": "on or beside the defect", "formation_energy_in_hse06_ev": 5.55, "formation_energy_in_r2scan_ev": 5.71, "bonds_of_the_added_H": "Al at 1.69, Al at 1.79 Å", "atoms_with_most_spin": [{"atom": "Al11", "spin": 0.48, "from_the_added_atom_angstrom": 1.8, "bonds": "O at 1.77, H at 1.79, N at 1.82 Å"}], "unpaired_electrons_tried_in_either_method": [1], "starts": {"HSE06": 1, "r²SCAN": 15}, "largest_force_ev_per_angstrom": 0.041, "relaxed_positions_of_atoms_that_moved_over_0.15_angstrom": {"Al2": [1.06, 2.0, 2.36], "Al11": [2.1, 4.34, 0.61], "Al12": [1.55, 9.15, 2.92], "Al16": [4.72, 5.17, 2.01], "Al30": [1.97, 5.83, 3.74], "Al35": [1.03, 7.75, 5.83], "Al43": [3.09, 7.63, 1.09], "Al45": [0.58, 7.31, 1.24], "N50": [1.9, 7.18, 2.5], "N58": [1.89, 6.12, 5.57], "N62": [-0.2, 8.91, 1.77], "O89": [3.67, 5.12, 3.46], "O92": [0.4, 4.92, 3.63], "O94": [1.73, 7.34, 10.45], "O100": [3.26, 3.54, 10.06], "H112": [2.22, 3.17, 1.96]}}, {"charge": "−1", "unpaired_electrons": 0, "carriers": "on or beside the defect", "lowest_of_the_charges_tried_at_fermi_levels": "above 3.96 eV", "formation_energy_in_hse06_ev": 9.27, "formation_energy_in_r2scan_ev": 8.82, "correction_included_in_hse06_ev": 0.27, "bonds_of_the_added_H": "Al at 1.63, Al at 1.94 Å", "shortest_new_or_shortened_unbridged_contacts_between_the_films_cations": ["Al11–Al16 at 2.67 Å"], "other_minima": [{"uncorrected_energy_over_this_in_hse06_ev": 0.22, "unpaired_electrons": 0}], "unpaired_electrons_tried_in_either_method": [0, 2], "starts": {"HSE06": 2, "r²SCAN": 20}, "largest_force_ev_per_angstrom": 0.023, "relaxed_positions_of_atoms_that_moved_over_0.15_angstrom": {"Al2": [1.09, 1.99, 2.36], "Al11": [2.21, 4.43, 0.62], "Al12": [1.54, 9.17, 2.93], "Al16": [4.45, 5.17, 1.88], "Al30": [1.97, 5.84, 3.73], "Al35": [1.03, 7.75, 5.83], "Al43": [3.08, 7.64, 1.12], "Al45": [0.58, 7.33, 1.25], "N50": [1.88, 7.24, 2.54], "N53": [4.71, 6.79, 0.94], "N54": [2.99, 9.5, 1.63], "N58": [1.88, 6.12, 5.56], "N62": [-0.23, 8.91, 1.77], "O77": [5.57, 5.09, 9.42], "O85": [6.31, 5.73, 2.58], "O89": [3.67, 5.18, 3.52], "O92": [0.39, 4.92, 3.64], "O93": [4.2, 2.43, 7.78], "O94": [1.73, 7.4, 10.46], "O100": [3.23, 3.45, 10.01], "H112": [2.27, 3.05, 1.98]}}]}